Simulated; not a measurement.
{"formula": "Li8Rh4O11", "space_group": "P1", "property": "Bader charges", "method": {"name": "r²SCAN, with Bader's analysis of the density", "program": "our DFT code", "known_error": "In our tests on over 100 crystals, our DFT code's and VASP's mean charges of an element differed by 0.01 e in the median, and by about 0.3 e at most, in perchlorates, where our DFT code's match a calculation with all the electrons."}, "notes": ["Sites are numbered by element in the order of the structure's list, and are given only where an element's atoms differ by 0.05 e or more.", "A Bader charge is not an oxidation state: in a salt it's usually smaller, and in an alloy it also counts how the atoms share the space.", "Our own script averages the atoms' charges, and gives any maximum of the density on a bond between two like atoms of a non-metal or metalloid to those atoms.", "Electrons between the atoms, as in an electride, count as an atom's unless the density has a maximum there.", "The remaining notes are on the crystal's structure and ground state.", "Without a U, r²SCAN can turn an insulating oxide or halide with moments into a metal.", "r²SCAN can give a metal moments that are too large, or that the real one lacks, and can choose the wrong order."], "caution": "The crystal's structure or ground state is in some doubt; see the notes after the results.", "values": {"mean_charges_e": {"Li": 0.9, "Rh": 1.35, "O": -1.15}, "charges_of_unlike_sites_e": {"Rh1": 1.23, "Rh2": 1.5, "Rh3": 1.51, "Rh4": 1.16, "O1": -1.18, "O2": -1.15, "O3": -1.1, "O4": -1.16, "O5": -1.17, "O6": -1.16, "O7": -1.14, "O8": -1.13, "O9": -1.16, "O10": -1.17, "O11": -1.11}, "mean_basin_volumes_Å3": {"Li": 2.9, "Rh": 12.5, "O": 12.5}}, "structure": {"cell": {"a": 4.987, "b": 5.067, "c": 8.867, "alpha": 72.86, "beta": 82.63, "gamma": 81.04}, "sites": [["Li", "1a", 0, 0, 0], ["Li", "1a", -0.0009, 0.703, 0.3138], ["Li", "1a", 0.2561, 0.4695, 0.0759], ["Li", "1a", 0.4913, 0.8701, 0.1422], ["Li", "1a", 0.4952, 0.54, 0.4751], ["Li", "1a", 0.5256, 0.1871, 0.8071], ["Li", "1a", 0.7406, 0.9539, 0.5561], ["Li", "1a", 0.9711, 0.3868, 0.618], ["Rh", "1a", 0.229, 0.7832, 0.7313], ["Rh", "1a", 0.2545, 0.1198, 0.3917], ["Rh", "1a", 0.7453, 0.2834, 0.2274], ["Rh", "1a", 0.7599, 0.6234, 0.8876], ["O", "1a", 0.1197, 0.0911, 0.1893], ["O", "1a", 0.1247, 0.7573, 0.5239], ["O", "1a", 0.3555, 0.1514, 0.5978], ["O", "1a", 0.37, 0.8284, 0.9247], ["O", "1a", 0.378, 0.4914, 0.2716], ["O", "1a", 0.5957, 0.5767, 0.6992], ["O", "1a", 0.6216, 0.9165, 0.3496], ["O", "1a", 0.6471, 0.2625, 0.0163], ["O", "1a", 0.8709, 0.6432, 0.095], ["O", "1a", 0.8792, 0.3182, 0.4255], ["O", "1a", 0.8771, 0.9907, 0.7711]], "relaxed_in": "r²SCAN", "starting_structure": "a calculated one from the Open Quantum Materials Database"}, "ground_state": {"method": "r²SCAN", "program": "our DFT code", "energy_above_hull_meV_per_atom": 51, "magnetic_order": "ferromagnetic", "kind_of_order_is_decided_in_this_method": false}, "notes_on_the_results": {"notes": ["The remaining notes are on the crystal's structure and ground state.", "The magnetic order is undecided, since the lowest states are too close to rank with confidence.", "The ground state leaves out spin–orbit coupling, which is strong on Rh, and can change or remove the moments, and with them the order and any gap."]}, "run_times": {"this_property": ["Our DFT code, r²SCAN single point with Bader charges (23 atoms, 576 k-points, spin-polarised): 6.4 min on 16 vCPUs (Intel Xeon)."]}}